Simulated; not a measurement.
{"reaction": "BMe2(nPr) → BHMe2 + propene", "what": "β-Hydride elimination from nPr in dimethyl(propyl)borane, in the gas", "ligands": {"Me": "methyl", "nPr": "propyl"}, "about": "Each species is calculated as one uncharged molecule in vacuum, in its lowest form found, whatever its form in a real solid, liquid or vapour. Molecules are chosen to fill series, and some have never been made.", "series": ["β-Hydride elimination from nPr in MMe2(nPr), in the gas", "β-Hydride elimination from X in BMe2X, in the gas", "β-Hydride elimination from nPr in B(nPr)Z2, in the gas"], "method": {"program": "The DFT code, in Gaussian basis sets, with all electrons and scalar relativity (X2C).", "structures": "Shapes, conformers and spins were searched with the learned potential OrbMol-v2. The lowest few of each spin were then relaxed in PBE0-D3(BJ), which also gave the harmonic vibrations. That used x2c-TZVPPall on C and H, and the energies' basis on other atoms.", "energies": "Single points on those structures, each with a search for lower electronic states, in x2c-TZVPPall (quadruple zeta from K on) with added diffuse functions, and with no counterpoise correction. Open shells are unrestricted, and so is a singlet where that lowers it. Each species has the spin that is lowest in ωB97M-V, which is the main method. ωB97M(2) is a double hybrid.", "CCSD(T)": "On restricted Hartree–Fock orbitals, in x2c-TZVPPall, plus MP2's change on going to x2c-QZVPPall with added diffuse functions. Hf to Hg instead have cc-pwCVTZ-PP and cc-pwCVQZ-PP, with core potentials. The valence is correlated, with any shells just under it, and the rest is frozen. It isn't extrapolated to a complete basis.", "thermal_terms": "An ideal gas at 1 bar, of rigid rotors with PBE0-D3(BJ)'s unscaled harmonic vibrations. The entropy of modes under about 100 cm⁻¹ is damped by Grimme's formula. Only one conformer counts, so entropies and free energies of floppy molecules are rough. All the methods share these terms, and the spin–orbit shift.", "charges_and_bond_orders": "Intrinsic charges and spin populations come from the DFT code's own form of intrinsic atomic orbitals, and bond orders are Wiberg–Mayer indices in similar orbitals.", "spin_orbit_coupling": "Only degenerate radicals' first-order lowering is counted, from their PBE0 orbitals, or for a free atom from the DFT code's built-in PBE atom."}, "check_against_measurements": "This kind of step is unchecked, as the check had no such case. On 16 measured enthalpies of reductive elimination (of H2, CH4, SiH4 or a halogen, mostly from groups 13 and 14), ωB97M-V is off by a mean of 11 kJ/mol (3.7%), and passes the marks that were set beforehand.", "check_of_the_search": "Of 139 random reactions that were searched again, with 2.5 times the effort and other random starts, 0 of 263 species and 2 of 32 saddles came out over 4 kJ/mol lower. The largest fall in a barrier was 41 kJ/mol (13%). The reaction enthalpies moved by a mean of 0.1 kJ/mol (0.04%). That leaves out 1 whose repeat hadn't ended.", "products_less_reactants": {"enthalpy_at_298_K_kJ_per_mol": {"ωB97M-V": 127.0, "PBE0-D3(BJ)": 138.1, "r²SCAN-D4": 130.1, "ωB97M(2)": 127.4, "CCSD(T)": 123.0}, "agreement": "The 5 values agree on its sign. They span 15 kJ/mol, or 12% of ωB97M-V's.", "its_parts_kJ_per_mol": {"ωB97M-V electronic energy": 140.6, "spin–orbit shift": 0.0, "PBE0-D3(BJ) zero-point energy": -15.9, "heating to 298 K": 2.4}, "PBE0-D3(BJ)_entropy_at_298_K_J_per_mol_K": 165, "ωB97M-V_Gibbs_energy_at_1_bar_kJ_per_mol": {"298 K": 78, "500 K": 43, "700 K": 8}, "D3(BJ)_dispersion's_part_of_PBE0's_value_kJ_per_mol": 10.3}, "barrier": {"path": "One step, in the reactant's spin, in which a hydrogen moves from the ligand's β carbon to the centre, through a four-membered ring. No other mechanism was searched, and one may be faster.", "search": "It's the lowest found in 16 tries with the learned potential OrbMol-v2, refined in ωB97M-V. Only the potential's own saddle, which lies close by, was followed downhill to both sides.", "check_against_measurements": "A check on 9 measured activation energies (of β-hydride elimination from alkyls of B, Al and Ga, and of the decay of SiH4, Si2H6 and GeH4) missed its marks, as only 5 gave a saddle in PBE0. With ωB97M-V added for such saddles, 9 of the same cases give one, and ωB97M-V is off by a mean of 10 kJ/mol (6.3%), and most on Si2H6, whose saddle lies under its products. Its changes between like molecules are 83% off, and too few are clear for a verdict.", "notes": ["PBE0-D3(BJ) gave no saddle here that could be followed down to both sides, so for this barrier the structures and vibrations of the saddle and the reactants are ωB97M-V's."], "from_the_separate_reactants_to_the_saddle_without_tunnelling": {"enthalpy_at_298_K_kJ_per_mol": {"ωB97M-V": 130.8, "PBE0-D3(BJ)": 124.9, "r²SCAN-D4": 121.4, "ωB97M(2)": 132.0, "CCSD(T)": 131.4}, "agreement": "The 5 values agree on its sign. They span 11 kJ/mol, or 8% of ωB97M-V's.", "its_parts_kJ_per_mol": {"ωB97M-V electronic energy": 136.1, "spin–orbit shift": 0.0, "ωB97M-V zero-point energy": -1.9, "heating to 298 K": -3.4}, "ωB97M-V_entropy_at_298_K_J_per_mol_K": -28, "ωB97M-V_Gibbs_energy_at_1_bar_kJ_per_mol": {"298 K": 139, "500 K": 143, "700 K": 147}, "D3(BJ)_dispersion's_part_of_PBE0's_value_kJ_per_mol": -3.4}, "saddle_in_ωB97M-V_with_PBE0's_charges_and_orders": {"imaginary_wavenumber_cm⁻¹": 311, "breaking": [{"bond": "C–H", "length_Å": 1.819, "order": 0.13}, {"bond": "B–C", "length_Å": 1.818, "order": 0.55}], "forming": [{"bond": "B–H", "length_Å": 1.235, "order": 0.74}], "moving_hydrogen's_intrinsic_charge_e": 0.07, "centre's_intrinsic_charge_e": 0.02, "atoms_Å": "B 0.000 0.000 0.000; C -0.448 0.560 1.438; H -0.019 -0.047 2.239; H -0.110 1.587 1.599; H -1.532 0.550 1.583; C 1.550 0.011 -0.429; H 2.129 -0.621 0.248; H 1.976 1.016 -0.373; H 1.735 -0.362 -1.439; C -1.034 -1.140 -2.461; C -1.375 -0.218 -1.331; C -0.852 1.051 -1.214; H -1.110 -2.184 -2.167; H -1.735 -0.960 -3.278; H -0.030 -0.946 -2.830; H -2.267 -0.457 -0.767; H -0.419 -1.157 -0.102; H -1.369 1.808 -0.646; H -0.126 1.392 -1.939"}}, "rates": {"method": "Transition-state theory for this one path, with no tunnelling or recrossing. It's capped where the step or its reverse would outrun the collisions of hard spheres 5 Å across. It's the forward rate alone, in the high-pressure limit, so a small molecule at a reactor's pressure can be far slower, and a surface far faster. The rates aren't checked against measurements, and an error of 10 kJ/mol changes one 8-fold at 300 °C. The methods share their entropies, whose error can be tenfold too, and isn't in the spread.", "200 °C": {"log10_of_the_rate_per_s": {"ωB97M-V": -2.8, "PBE0-D3(BJ)": -2.1, "r²SCAN-D4": -1.7, "ωB97M(2)": -2.9, "CCSD(T)": -2.8}, "spread_across_methods_in_powers_of_ten": 1.2, "in_ωB97M-V": {"set_by": "the saddle", "ΔH_kJ_per_mol": 130, "log10_of_the_prefactor_of_exp(−ΔH/RT)_per_s": 11.5}}, "300 °C": {"log10_of_the_rate_per_s": {"ωB97M-V": -0.1, "PBE0-D3(BJ)": 0.4, "r²SCAN-D4": 0.8, "ωB97M(2)": -0.2, "CCSD(T)": -0.1}, "spread_across_methods_in_powers_of_ten": 1.0, "in_ωB97M-V": {"set_by": "the saddle", "ΔH_kJ_per_mol": 129, "log10_of_the_prefactor_of_exp(−ΔH/RT)_per_s": 11.7}}, "400 °C": {"log10_of_the_rate_per_s": {"ωB97M-V": 1.8, "PBE0-D3(BJ)": 2.3, "r²SCAN-D4": 2.5, "ωB97M(2)": 1.7, "CCSD(T)": 1.8}, "spread_across_methods_in_powers_of_ten": 0.8, "in_ωB97M-V": {"set_by": "the saddle", "ΔH_kJ_per_mol": 128, "log10_of_the_prefactor_of_exp(−ΔH/RT)_per_s": 11.8}}}, "species": [{"species": "BMe2(nPr)", "name": "dimethyl(propyl)borane", "formula": "C5H13B", "spin": "singlet", "starts_relaxed": {"by the learned potential": 32, "by DFT, until clearly higher": 3}, "in_PBE0-D3(BJ)": {"bonds_to_the_centre": [{"ligand": "Me", "count": 2, "distances_Å": {"B–C": 1.568}, "bond_order": 1.03, "relaxed_force_constant_N_per_m": 363, "ligand's_intrinsic_charge_e": -0.13}, {"ligand": "nPr", "count": 1, "distances_Å": {"B–C": 1.571}, "bond_order": 1.01, "relaxed_force_constant_N_per_m": 360, "ligand's_intrinsic_charge_e": -0.13}], "angles_degrees": {"C–B–C": [119, 120, 121]}, "centre's_charge_e": {"intrinsic": 0.4, "Bader": 2.0}, "dipole_moment_D": 0.07, "highest_filled_level_eV": -8.09, "orbital_gap_eV": 7.87, "zero_point_energy_kJ_per_mol": 446.7, "entropy_at_298_K_J_per_mol_K": 389, "strongest_harmonic_infrared_bands_[cm⁻¹,km/mol]": [[1319, 84], [1328, 106], [3035, 64], [3111, 85], [3125, 54]], "atoms_Å": "B 0.000 0.000 0.000; C -0.737 -0.229 1.365; H -0.106 -0.112 2.247; H -1.531 0.528 1.435; H -1.256 -1.190 1.416; C 1.424 0.656 -0.015; H 2.136 -0.110 0.326; H 1.517 1.471 0.708; H 1.766 1.001 -0.992; C -2.535 -1.420 -2.749; C -1.976 -1.172 -1.358; C -0.673 -0.386 -1.366; H -3.466 -1.989 -2.718; H -2.738 -0.476 -3.263; H -1.824 -1.978 -3.363; H -2.721 -0.642 -0.756; H -1.820 -2.132 -0.854; H -0.820 0.570 -1.896; H 0.076 -0.897 -1.988"}}, {"species": "BHMe2", "name": "dimethylborane", "formula": "C2H7B", "spin": "singlet", "starts_relaxed": {"by the learned potential": 16, "by DFT, until clearly higher": 1}, "in_PBE0-D3(BJ)": {"bonds_to_the_centre": [{"ligand": "H", "count": 1, "distances_Å": {"B–H": 1.204}, "bond_order": 0.96, "relaxed_force_constant_N_per_m": 354, "ligand's_intrinsic_charge_e": 0.0}, {"ligand": "Me", "count": 2, "distances_Å": {"B–C": 1.557}, "bond_order": 1.06, "relaxed_force_constant_N_per_m": 380, "ligand's_intrinsic_charge_e": -0.13}], "angles_degrees": {"C–B–C": [123], "C–B–H": [118]}, "centre's_charge_e": {"intrinsic": 0.25, "Bader": 1.98}, "dipole_moment_D": 0.44, "highest_filled_level_eV": -8.64, "orbital_gap_eV": 8.03, "zero_point_energy_kJ_per_mol": 221.5, "entropy_at_298_K_J_per_mol_K": 289, "strongest_harmonic_infrared_bands_[cm⁻¹,km/mol]": [[982, 35], [1219, 42], [1331, 179], [2558, 161], [3132, 37]], "atoms_Å": "B 0.000 0.000 0.000; H 0.677 -0.490 -0.867; C 0.039 -0.641 1.418; H 0.971 -0.278 1.878; H 0.131 -1.729 1.409; H -0.776 -0.343 2.082; C -0.872 1.241 -0.353; H -1.757 0.836 -0.868; H -1.240 1.805 0.506; H -0.407 1.918 -1.073"}}, {"species": "propene", "name": "propene", "formula": "C3H6", "smiles": "C=CC", "spin": "singlet"}], "run_times": ["search over shapes, conformers and spins, with the learned potential OrbMol-v2, 3 runs (9 to 19 atoms): 18 to 67 s each on 4 vCPUs (AMD EPYC).", "PBE0-D3(BJ) relaxations and vibrations, in the DFT code (19 atoms): 67 s on 8 vCPUs (AMD EPYC).", "single points in four functionals, with PBE0's charges and bond orders, in the DFT code, 3 runs (19 atoms): 66 to 91 s each on 8 vCPUs (AMD EPYC, Intel Xeon).", "PBE0-D3(BJ) relaxations and vibrations, in the DFT code, 2 runs (9 to 10 atoms): 12 s each on 4 vCPUs (AMD EPYC).", "single points in four functionals, with PBE0's charges and bond orders, in the DFT code, 2 runs (9 to 10 atoms): 27 s each on 4 vCPUs (AMD EPYC).", "CCSD(T) in a triple-zeta basis, and MP2 in a quadruple-zeta one, in the DFT code, 3 runs (19 atoms): 117 to 155 s each on 16 vCPUs (AMD EPYC).", "CCSD(T) in a triple-zeta basis, and MP2 in a quadruple-zeta one, in the DFT code, 2 runs (9 to 10 atoms): 7 to 8 s each on 8 vCPUs (AMD EPYC).", "search for the saddle point, with the learned potential OrbMol-v2 (19 atoms): 140 s on 4 vCPUs (AMD EPYC).", "PBE0-D3(BJ) saddle search and vibrations, in the DFT code (19 atoms): 95 s on 8 vCPUs (AMD EPYC).", "ωB97M-V saddle search, relaxations and vibrations, in the DFT code (19 atoms): 179 s on 8 vCPUs (AMD EPYC)."]}